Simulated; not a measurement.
{"material": "amorphous Sn₇₂Ga₂₈ oxide", "nominal_atomic_percent": {"Ga": 9.79, "O": 65.03, "Sn": 25.17}, "how_its_cells_were_made": "The learned potential PET-MAD-S 1.6 cooled 6 melts of about 102 atoms (starting temperature 3200 to 3600 K) at 71 to 78 K/ps, with its pressure corrected to DFT's, to 45% of their starting temperature, and then to 300 K in a few ps. VASP, in r²SCAN+rVV10 without spin, then relaxed each glass's atoms and volume at 0 K. Springs kept the hot anions from pairing. So fast a quench leaves more disorder than a real glass has, and the composition may really crystallise or unmix.", "cell": "Number 5 of 6. One cell's values scatter about the glass's.", "atoms_in_the_cell": {"Ga": 10, "O": 65, "Sn": 25}, "structure": {"method": "A learned potential's quench, last relaxed in r²SCAN+rVV10 by our DFT code.", "cubic_cell_side_angstrom": 10.805, "positions_angstrom": {"Ga": [[5.43, 5.39, 9.91], [8.18, 1.32, 8.56], [0.04, 10.36, 9.56], [9.15, 4.34, 5.81], [8.65, 4.75, 9.26], [10.27, 9.62, 4.55], [8.43, 0.97, 5.41], [5.18, 2.96, 8.27], [4.85, 7.28, 3.03], [6.99, 9.87, 3.49]], "O": [[10.14, 9.59, 0.32], [8.78, 8.75, 3.86], [8.16, 0.11, 6.99], [6.55, 1.91, 8.12], [1.58, 7.05, 6.83], [4.56, 0.06, 6.09], [8.81, 8.69, 9.0], [0.08, 4.09, 6.59], [6.1, 8.86, 0.05], [7.93, 0.52, 10.25], [1.27, 1.85, 2.71], [1.99, 0.0, 8.08], [2.88, 5.02, 6.14], [8.72, 7.51, 0.64], [5.84, 1.53, 1.18], [10.01, 0.65, 4.54], [9.97, 3.47, 4.07], [10.33, 5.66, 9.5], [8.12, 2.73, 5.74], [2.39, 5.12, 8.78], [5.65, 5.24, 1.06], [4.01, 10.43, 10.16], [1.4, 7.04, 3.83], [5.02, 3.55, 10.06], [7.22, 5.9, 9.8], [3.3, 7.67, 2.02], [4.91, 3.09, 3.17], [6.75, 9.29, 5.24], [3.96, 5.63, 3.4], [1.89, 9.88, 5.38], [0.48, 9.5, 3.0], [3.4, 1.79, 0.72], [1.69, 4.35, 3.96], [2.87, 2.21, 4.93], [0.9, 1.64, 6.38], [7.9, 10.28, 1.87], [10.22, 9.01, 6.33], [8.58, 4.25, 0.38], [7.41, 5.03, 4.75], [10.12, 0.77, 8.48], [9.92, 6.0, 5.18], [5.32, 9.68, 2.69], [3.56, 2.07, 8.03], [1.26, 0.35, 10.68], [9.16, 3.0, 8.8], [5.42, 3.7, 5.68], [5.2, 4.84, 7.99], [9.79, 1.72, 1.44], [8.92, 5.69, 2.58], [0.73, 8.69, 9.05], [0.57, 4.51, 1.44], [5.02, 6.85, 6.41], [1.29, 2.84, 9.59], [2.69, 10.4, 2.2], [6.18, 9.01, 7.84], [8.17, 4.89, 7.4], [7.13, 0.94, 4.06], [7.69, 3.1, 2.48], [4.38, 6.87, 9.47], [3.49, 8.56, 7.68], [7.76, 7.17, 6.17], [3.02, 4.66, 0.89], [6.68, 7.12, 2.83], [4.03, 8.25, 4.49], [1.24, 6.77, 0.46]], "Sn": [[10.43, 7.53, 10.32], [2.16, 5.9, 2.27], [7.81, 1.39, 1.32], [3.43, 6.3, 7.64], [1.36, 8.99, 7.16], [1.06, 5.71, 5.43], [8.33, 6.84, 4.16], [7.54, 5.92, 1.11], [0.13, 2.59, 7.98], [4.87, 8.8, 9.32], [6.49, 5.5, 6.55], [9.67, 3.78, 2.1], [2.4, 8.88, 3.5], [5.0, 8.95, 6.11], [4.46, 0.02, 1.34], [8.15, 8.91, 7.07], [8.02, 9.34, 0.03], [1.35, 4.83, 10.38], [4.63, 3.37, 1.19], [2.86, 0.88, 6.42], [3.71, 4.03, 4.6], [0.61, 0.3, 1.76], [0.78, 2.39, 4.49], [2.74, 1.26, 9.69], [6.71, 2.99, 4.24]]}}, "density": {"method": "The volume that VASP's r²SCAN+rVV10 gave after the learned potential's quench.", "known_error": "It was 4% from the measured density (root mean square) in 45 oxide glasses and dense films.", "g_per_cm3": 6.19}, "thermal_conductivity": {"method": "Calculated by the harmonic theory of Allen and Feldman, in r²SCAN+rVV10 without spin, by our plane-wave PAW DFT code. That relaxed the cell's atoms again at its volume, to 0.003 eV/Å, and found its force constants by perturbation theory, at 500 eV and Γ. They were interpolated to 4×4×4 wavevectors, with the long-ranged forces of the Born charges. A mode's diffusivity sums its couplings to the others by the heat flux, and we gave that sum's delta function a Gaussian's standard deviation of 1.1 meV, which is four spacings of the lower half of the modes. The modes have Bose–Einstein statistics, and the structure is frozen at every temperature. Anharmonicity, the long free paths of sound waves, any electrons' heat and a film's interfaces are left out.", "known_error": "It usually reads low, and it failed its check on films. For about 55 bulk oxide glasses at room temperature, it gave a median 0.8 of the measured value, and 0.65 to 1.1 for eight in ten. About a quarter of those were measured as diffusivities, which we multiplied by our own heat capacities. For 19 oxide and nitride films the median was 0.8 too, but that range was 0.5 to 1.6, and it predicted the changes between one laboratory's films no better than assuming none. In–Zn and In–Ga–Zn oxides read 0.45 to 0.75, and no oxide of Hf or Zr could be checked. Other temperatures are nearly unchecked, and the cold values can be much lower still, as Si₃N₄'s was at 100 K.", "at_300_k_w_per_m_k": 0.855, "along_x_y_and_z_at_300_k_w_per_m_k": [0.862, 0.861, 0.842], "by_temperature_w_per_m_k": {"100 K": 0.465, "150 K": 0.62, "200 K": 0.727, "250 K": 0.802, "300 K": 0.855, "400 K": 0.92, "500 K": 0.956, "600 K": 0.978}}, "dielectric_response": {"method": "Perturbation theory in r²SCAN+rVV10 by our DFT code, on a shifted 2×2×2 mesh, with the ions' part from the harmonic modes at Γ. One soft mode can dominate that part in a cell.", "known_error": "These weren't themselves checked against measurements. In 356 oxide cells both constants were a median 2% above those of a method in VASP, whose static constant erred by about 25% against measured oxides. That one was 1.6 to 1.8 times too high for five of nine films with much La or Zr, and only 0.4 to 0.6 of the four highest measured constants, those of Nb₂O₅, SrTa₂O₆, LaLuO₃ and a bismuth borate.", "electronic_dielectric_constant": 4.13, "static_dielectric_constant": 16.6, "mean_born_charges_e": {"Ga": 3.06, "O": -2.06, "Sn": 4.13}}, "run_times": ["r²SCAN+rVV10 relaxation, perturbation theory with a field and Allen–Feldman sums in our DFT code (100 atoms): 726 s on 16 vCPUs (Intel Xeon)."]}